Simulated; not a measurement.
{"formula": "Ga4Al5", "space_group": "Cmmm", "property": "electric field gradients and quadrupole couplings", "method": {"name": "r²SCAN", "program": "dft", "known_error": "In our tests on 74 crystals, 83 quadrupole couplings of various elements lay typically 10% from the measured ones, and within 25% four times in five, though small ones can be far off."}, "notes": ["The gradients are for atoms at rest. Vzz is the tensor's principal value of largest size. A coupling is the size of eQVzz/h, for the isotope's tabulated quadrupole moment Q (Stone, IAEA, INDC(NDS)-0833, 2021). A site's number counts its element's sites in the structure's order."], "caution": "Some of these results are doubtful; see the notes after them.", "structure": {"cell": {"a": 8.683, "b": 12.533, "c": 2.8}, "sites": [["Ga", "8p", 0.1684, 0.3435, 0], ["Al", "2c", 0.5, 0, 0.5], ["Al", "4h", 0.1643, 0, 0.5], ["Al", "4i", 0, 0.1588, 0]], "relaxed_in": "r²SCAN", "starting_structure": "a calculated one from the Alexandria database"}, "values": {"sites": {"Ga": {"Vzz_1e21_V_per_m2": -2.17, "asymmetry": 0.35, "isotope": "69Ga", "quadrupole_coupling_size_MHz": 8.96, "highest_NQR_line_MHz": 4.57}, "Al1": {"Vzz_1e21_V_per_m2": -0.64, "asymmetry": 0.53, "Vzz_axis": "along c (towards a neighbouring Al)", "isotope": "27Al", "quadrupole_coupling_size_MHz": 2.25, "highest_NQR_line_MHz": 0.645}, "Al2": {"Vzz_1e21_V_per_m2": -0.67, "asymmetry": 0.28, "Vzz_axis": "along c (towards a neighbouring Al)", "isotope": "27Al", "quadrupole_coupling_size_MHz": 2.36, "highest_NQR_line_MHz": 0.697}, "Al3": {"Vzz_1e21_V_per_m2": 0.75, "asymmetry": 0.66, "Vzz_axis": "along a (towards a neighbouring Ga)", "isotope": "27Al", "quadrupole_coupling_size_MHz": 2.67, "highest_NQR_line_MHz": 0.746}}}, "ground_state": {"method": "r²SCAN", "program": "dft", "energy_above_hull_meV_per_atom": 74, "magnetic_order": "none"}, "notes_on_the_results": {"notes": ["By Löwdin's projections, Al1's p orbital along the axis of Vzz holds 0.65 electrons, and the two across it 0.62 each on average; Al2's p orbital along the axis of Vzz holds 0.67 electrons, and the two across it 0.64 each on average; Al3's p orbital along the axis of Vzz holds 0.63 electrons, and the two across it 0.67 each on average. These counts move charge from anions to cations, so they compare only between sites with like neighbours, and to about 0.03 electron. In our tests an imbalance of under 0.2 electron followed the gradient poorly.", "At Ga, a coarser mesh of k-points may change the gradient by up to a quarter, or by 0.04 × 10²¹ V/m² where it is small.", "The remaining notes are on the crystal's structure and ground state.", "The crystal's relaxation began in space group C2/m with 9 atoms in the primitive cell, and ended within 0.03 Å of the higher symmetry of space group Cmmm."]}, "run_times": {"this_property": ["r²SCAN single point with electric field gradients, 2 runs (9 atoms): 11 s (1,296 k-points) and 21 s (2,880 k-points) on 16 vCPUs (AMD EPYC).", "r²SCAN single point (9 atoms, 576 k-points): 9 s on 16 vCPUs (AMD EPYC).", "Together these used 11 vCPU-minutes."]}}